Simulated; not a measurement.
{"formula": "La3NiGa", "space_group": "C2/m", "property": "electric field gradients and quadrupole couplings", "method": {"name": "r²SCAN", "program": "our DFT code", "known_error": "In our tests on 74 crystals, 83 quadrupole couplings of various elements lay typically 10% from the measured ones, and within 25% four times in five, though small ones can be far off."}, "notes": ["The gradients are for atoms at rest. Vzz is the tensor's principal value of largest size. A coupling is the size of eQVzz/h, for the isotope's tabulated quadrupole moment Q (Stone, IAEA, INDC(NDS)-0833, 2021). A site's number counts its element's sites in the structure's order.", "The gradient at Ni is less sure than the known error says. In our repeats of gradients over 0.3 × 10²¹ V/m² that passed our other checks, our DFT code's and VASP's sizes differed by over a quarter at 17 of 48 sites of Ni and 12 of 44 of Ir, against 4% of all others.", "At La1, La2, La3 and Ni, a coarser mesh of k-points may change the gradient by up to a quarter, or by 0.04 × 10²¹ V/m² where it is small."], "caution": "Some of these results are doubtful; see the notes after them.", "structure": {"cell": {"a": 8.996, "b": 6.893, "c": 9.389, "beta": 115.75}, "sites": [["La", "4i", 0.1109, 0, 0.3025], ["La", "4i", 0.2802, 0, 0.6725], ["La", "4i", 0.3232, 0, 0.0872], ["Ni", "4g", 0, 0.1899, 0], ["Ga", "4h", 0, 0.3174, 0.5]], "relaxed_in": "r²SCAN", "starting_structure": "a calculated one from the Alexandria database"}, "values": {"sites": {"La1": {"Vzz_1e21_V_per_m2": 6.9, "asymmetry": 0.8, "isotope": "139La", "quadrupole_coupling_size_MHz": 34.4, "highest_NQR_line_MHz": 6.86}, "La2": {"Vzz_1e21_V_per_m2": -10.5, "asymmetry": 0.66, "isotope": "139La", "quadrupole_coupling_size_MHz": 52.4, "highest_NQR_line_MHz": 10.7}, "La3": {"Vzz_1e21_V_per_m2": -8.29, "asymmetry": 0.56, "isotope": "139La", "quadrupole_coupling_size_MHz": 41.3, "highest_NQR_line_MHz": 8.56}, "Ni": {"Vzz_1e21_V_per_m2": 4.16, "asymmetry": 0.82, "isotope": "61Ni", "quadrupole_coupling_size_MHz": 16.3, "highest_NQR_line_MHz": 9.02}, "Ga": {"Vzz_1e21_V_per_m2": 2.94, "asymmetry": 0.34, "Vzz_axis": "at 90° to its shortest bond (to Ga)", "isotope": "69Ga", "quadrupole_coupling_size_MHz": 12.1, "highest_NQR_line_MHz": 6.19}}}, "ground_state": {"method": "r²SCAN", "program": "our DFT code", "energy_above_hull_meV_per_atom": 28, "magnetic_order": "none"}, "notes_on_the_results": {"notes": ["By Löwdin's projections, Ga's p orbital along the axis of Vzz holds 0.78 electrons, and the two across it 0.75 each on average. These counts move charge from anions to cations, so they compare only between sites with like neighbours, and to about 0.03 electron. In our tests an imbalance of under 0.2 electron followed the gradient poorly.", "Where the asymmetry is near 1, Vzz's sign and axis say little."]}, "run_times": {"this_property": ["Our DFT code, r²SCAN single point with electric field gradients, 2 runs (10 atoms): 28 s (720 k-points) and 50 s (1,536 k-points) on 16 vCPUs (AMD EPYC).", "Our DFT code, r²SCAN single point (10 atoms, 360 k-points): 21 s on 16 vCPUs (AMD EPYC).", "Together these used 26 vCPU-minutes."]}}